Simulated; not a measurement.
{"formula": "VCoP2", "space_group": "Pmc2_1", "property": "magnetic ordering temperature, exchange couplings and magnons", "method": {"name": "r²SCAN linear response, with a classical Monte Carlo", "program": "The DFT code and UppASD 6.0.2"}, "notes": ["The spins are turned slightly, with all the electrons free to relax, and the energy is mapped on E = −Σ J e·e over pairs of unit vectors, so a positive J favours parallel spins.", "The response is on a k-mesh of 1,024 points, with 92 empty bands and a smearing of 0.1 eV.", "The model leaves out anisotropy, which can hold a collinear order against a small gain.", "The Curie–Weiss temperature is much rougher than an ordering temperature, and can have the wrong sign where couplings compete.", "A coupling's neighbours are the number of such pairs that an atom of its first site has, on average.", "The remaining notes are on the crystal's structure and ground state.", "r²SCAN puts the magnetic metals Cr, Fe and Co too low in energy beside many of their compounds, so one that has been made can seem unstable, most of all where that element is among its competing phases."], "caution": "Some of these results are doubtful; see the notes after them.", "values": {"neel_temperature_K": null, "mean_field_temperature_K": null, "curie_weiss_temperature_K": -116, "model_keeps_the_order": false, "magnon_bandwidth_meV": null, "mean_spins_with_what_they_induce_μB": {"V": 0.29}, "chief_couplings": [{"pair": "V–V", "distance_Å": 2.64, "neighbours": 2, "spins": "opposed", "J_meV": -14.2}, {"pair": "V–V", "distance_Å": 3.23, "neighbours": 2, "spins": "parallel", "J_meV": -2.1}, {"pair": "V–V", "distance_Å": 4.17, "neighbours": 4, "spins": "opposed", "J_meV": 0.9}, {"pair": "V–V", "distance_Å": 5.19, "neighbours": 2, "spins": "parallel", "J_meV": 2.7}, {"pair": "V–V", "distance_Å": 6.11, "neighbours": 4, "spins": "parallel", "J_meV": -0.48}, {"pair": "V–V", "distance_Å": 6.72, "neighbours": 4, "spins": "parallel", "J_meV": 0.7}, {"pair": "V–V", "distance_Å": 7.8, "neighbours": 2, "spins": "opposed", "J_meV": -0.8}]}, "structure": {"cell": {"a": 3.231, "b": 5.889, "c": 5.191}, "sites": [["V", "2a", 0, 0.0413, 0], ["Co", "2b", 0.5, 0.4461, 0.0048], ["P", "2a", 0, 0.3394, 0.3096], ["P", "2b", 0.5, 0.1952, 0.6898]], "relaxed_in": "r²SCAN", "starting_structure": "a guess, made by putting other elements into another crystal's structure, and relaxing or resizing it with learned potentials"}, "ground_state": {"method": "r²SCAN", "program": "dft", "energy_above_hull_meV_per_atom": 82, "magnetic_order": "antiferromagnetic", "kind_of_order_is_decided_in_this_method": false}, "notes_on_the_results": {"notes": ["With all its spins parallel, the crystal lies 3.1 meV per spin above this order in r²SCAN, which is far less than in the model. So its spins don't follow the model, and none of these values can be relied on.", "In this calculation it is a metal.", "All of one atom's couplings add up to: V +32.6 meV. In such a sum each counts as positive where it favours this order. The model fades them out between 7 and 14 Å, and each sum is of the faded ones, though the chief couplings are given whole. In the model, parallel spins lie 31 meV per spin above this order, with the structure held.", "Cooled in UppASD, the model ends in another collinear order, 9.4 meV per spin below this order. That gain is 36.6% of the cooled state's energy. In that state the V–V pairs at 3.23 Å that are parallel in this order have a mean cosine of −1.00, and the V–V pairs at 4.17 Å that are opposed in this order have a mean cosine of +1.00.", "In a classical Monte Carlo (UppASD) the cooled state orders at 139 K, against 199 K in mean field. Since that state isn't the collinear order that was calculated, neither of its temperatures is given as a value. Couplings from small turns may not hold so far from the calculated order, so they suggest only that turning some spins would lower it. Moments this small change their size as they turn, which the model leaves out, so the temperatures may be wrong by a factor of two or more.", "The remaining notes are on the crystal's structure and ground state.", "Another structure of this formula, one built by analogy with a form of MnCoP₂, in space group Pmc2_1, which starts out like the crystal and relaxes to a lower minimum, lies 5 meV per atom below the crystal.", "The magnetic order is undecided, since the lowest states are too close to rank with confidence. DFT often gives a metal weak moments that the real one lacks, so this one's may not be real."]}, "run_times": {"this_property": ["r²SCAN single point (8 atoms, 144 k-points, spin-polarised, light settings): 13 s on 4 vCPUs (AMD EPYC).", "r²SCAN single point with exchange couplings (8 atoms, 1,024 k-points, spin-polarised): 30 min on 16 vCPUs (AMD EPYC).", "UppASD, classical Heisenberg Monte Carlo temperature scan with the model's ground state (2 spins and 232 couplings per cell, supercells of some thousands of spins): 40 s on 16 vCPUs (AMD EPYC).", "Together these used 8.2 vCPU-hours."]}}